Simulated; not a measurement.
{"formula": "RbTiO(AsO4)", "space_group": "Pna2_1", "property": "relaxed structure and ground state", "method": {"name": "RPBE", "program": "dft", "in_general": "The crystal is relaxed with density functional theory in a plane-wave PAW code, using RPBE, a GGA functional, with spin. DFT starts from a learned potential's guess (PET-MAD or PET-OMat) where that lies near the starting structure, and from the starting structure too where the guess goes far. A few collinear magnetic orders are tried wherever a moment survives, and the relaxation keeps the starting symmetry unless such an order lowers it. All this is at 0 K, for perfectly ordered crystals, without zero-point energy, spin–orbit coupling, a Hubbard U or long-range dispersion forces."}, "values": {"volume_Å3_per_atom": 16.19, "density_g_per_cm3": 3.7, "formation_energy_eV_per_atom": -1.987, "band_gap_eV": 3.16, "least_direct_gap_eV": 3.16, "magnetic_order": "none"}, "structure": {"cell": {"a": 13.651, "b": 6.874, "c": 11.039}, "sites": [["Rb", "4a", 0.109, 0.1963, 0], ["Rb", "4a", 0.1162, 0.7831, 0.2494], ["Ti", "4a", 0.1292, 0.5045, 0.5783], ["Ti", "4a", 0.2494, 0.7691, 0.828], ["As", "4a", -0.001, 0.3323, 0.3194], ["As", "4a", 0.1796, 0.0057, 0.5673], ["O", "4a", 0.0144, 0.5358, 0.6865], ["O", "4a", 0.0135, 0.4922, 0.4344], ["O", "4a", 0.102, 0.8159, 0.842], ["O", "4a", 0.1026, 0.1928, 0.2948], ["O", "4a", 0.109, 0.2048, 0.6005], ["O", "4a", 0.1114, 0.8043, 0.5306], ["O", "4a", 0.2187, 0.5576, 0.6855], ["O", "4a", 0.2174, 0.4458, 0.4382], ["O", "4a", 0.2447, 0.5465, 0.9432], ["O", "4a", 0.2432, 0.4592, 0.1873]], "relaxed_in": "RPBE", "starting_structure": "a measured one from the Crystallography Open Database", "before_relaxation": {"space_group": "Pna2_1", "cell": {"a": 13.26, "b": 6.677, "c": 10.766}, "sites": [["Rb", "4a", 0.1092, 0.1936, 0], ["Rb", "4a", 0.1171, 0.7824, 0.2474], ["Ti", "4a", 0.126, 0.5053, 0.5757], ["Ti", "4a", 0.2487, 0.7699, 0.8263], ["As", "4a", 0.0003, 0.3284, 0.3188], ["As", "4a", 0.1797, 0.005, 0.5642], ["O", "4a", 0.0106, 0.539, 0.686], ["O", "4a", 0.0122, 0.489, 0.4349], ["O", "4a", 0.1, 0.8235, 0.8382], ["O", "4a", 0.1052, 0.1877, 0.2965], ["O", "4a", 0.107, 0.2036, 0.5959], ["O", "4a", 0.1102, 0.8031, 0.5286], ["O", "4a", 0.2176, 0.5566, 0.6853], ["O", "4a", 0.2187, 0.4524, 0.4357], ["O", "4a", 0.2412, 0.5448, 0.9424], ["O", "4a", 0.2429, 0.459, 0.1844]]}}, "measured": ["Measured at 295 K: a = 13.260 Å, b = 6.677 Å and c = 10.766 Å (Nordborg et al., Acta Crystallographica C, 2000; COD 2010745). The relaxed volume is 8.7% larger. In the measured cell, the relaxed fractional coordinates put every atom within 0.07 Å of its measured place."], "notes_on_the_results": {"notes": ["Relaxed RbTiO(AsO₄): space group Pna2_1, 64 atoms in the primitive cell, 16.19 Å³ per atom, 3.70 g/cm³", "Neighbours: Rb1 and Rb2 have 9 O at 2.81 to 3.49 Å [more O from 3.90 Å]. Ti1 and Ti2 have 6 O (1 at 1.74 to 1.78 and 5 at 1.98 to 2.24 Å) [TiO₆ octahedron, uneven bonds, angles 77 to 103°]. As1 and As2 have 4 O at 1.69 to 1.74 Å [AsO₄ tetrahedron, angles 104 to 113°]. O1, O6 and O9 have 1 As at 1.72 to 1.74 Å, 1 Ti at 1.98 to 2.14 Å (As–O–Ti 127 to 131°) and 2 Rb at 2.91 to 3.39 Å. O2, O4 and O10 have 1 As at 1.69 to 1.73 Å, 1 Ti at 2.03 to 2.24 Å (As–O–Ti 128 to 133°) and 2 Rb (1 at 2.81 to 2.90 and 1 at 3.18 to 3.30 Å). O3 and O5 have 1 As at 1.71 to 1.73 Å, 1 Ti at 2.04 to 2.09 Å (As–O–Ti 133°) and 1 Rb at 3.14 to 3.49 Å. O7 has 2 Ti at 1.74 and 2.18 Å (140° apart) and 2 Rb at 3.02 and 3.26 Å. O8 has 2 Ti at 1.78 and 2.00 Å (145° apart) and 2 Rb at 3.01 and 3.41 Å. The shortest Rb–As distance is 3.57 Å, Ti–Ti 3.60 Å, Rb–Ti 3.91 Å and Rb–Rb 3.96 Å.", "Formation energy: −1.987 eV per atom, from bcc Rb (space group Im-3m), hcp Ti (space group P6_3/mmc), grey As (space group R-3m) and O₂ molecules.", "Magnetism: no moments survive from a start with parallel spins.", "Band gap (RPBE): 3.16 eV, direct, at Γ."]}, "run_times": {"this_calculation": ["The learned potential PET-MAD, first guess at the structure, which DFT may not use (64 atoms): 22 s on 4 vCPUs (AMD EPYC).", "RPBE single point, 2 runs (64 atoms): 52 s (54 k-points) and 64 s (12 k-points, spin-polarised) on 16 vCPUs (Intel Xeon).", "RPBE relaxation (64 atoms, 12 k-points, 9 steps): 52 s on 16 vCPUs (Intel Xeon).", "RPBE single point with band energies, 2 runs (64 atoms, 8 k-points): 30 s (bands at 12 k-points) and 49 s (bands at 28 k-points) on 16 vCPUs (Intel Xeon).", "Together these used 67 vCPU-minutes."]}}